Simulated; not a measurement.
{"formula": "BaAg6F12", "space_group": "R-3m", "property": "a calculation that gave no result", "of": {"calculation": "magnetocrystalline anisotropy", "settings": {"functional": "r2SCAN", "self-consistent": false}}, "method": {"name": "magnetocrystalline anisotropy, for the crystal as relaxed in r²SCAN", "program": "dft"}, "notes": ["The remaining notes are on the crystal's structure and ground state.", "r²SCAN can choose the wrong magnetic order, or give one to a crystal that really has none."], "caution": "The crystal's structure or ground state is in some doubt; see the notes after the results.", "structure": {"cell": {"a": 11.187, "c": 7.666}, "sites": [["Ag", "18h", 0.1249, 0.8751, 0.6556], ["Ba", "3a", 0, 0, 0], ["F", "18f", 0.2468, 0, 0], ["F", "18h", 0.0824, 0.9176, 0.3244]], "relaxed_in": "r²SCAN", "starting_structure": "a calculated one from the Alexandria database"}, "ground_state": {"method": "r²SCAN", "program": "dft", "energy_above_hull_meV_per_atom": 16, "magnetic_order": "antiferromagnetic"}, "notes_on_the_results": {"notes": ["The anisotropy is not settled, since the spins' response to spin–orbit coupling comes out unstable. An unstable response may be the method's fault, or the calculated collinear order may be no minimum.", "The remaining notes are on the crystal's structure and ground state.", "In r²SCAN, a gap as narrow as this crystal's is often half the real one, or less."]}, "run_times": {"this_calculation": ["r²SCAN single point with force-theorem magnetic anisotropy, stopped by an error, 3 runs (19 atoms, 4×4×4 k-mesh, spin-polarised): 88 s to 7.2 min each on 16 vCPUs (AMD EPYC), summing to 10 min."]}}